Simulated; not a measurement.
{"formula": "Co6Ga5", "space_group": "C2/m", "property": "plasma frequency and Fermi velocity", "method": {"name": "r²SCAN", "program": "The DFT code and BoltzTraP2 26.3.1", "known_error": "In our tests on 28 metals, its plasma frequencies missed the measured ones by 13% in the median and were mostly too high, most of all in the magnets Fe and FeSn, at 1.7 and 2.6 times the measured."}, "notes": ["BoltzTraP2 interpolated the bands from 4667 irreducible k-points. The sums over the Fermi surface are at 300 K, without spin–orbit coupling. The plasma frequency is Drude's, unscreened. All electrons are taken to have one mean free path λ, which isn't calculated. Correlations that make electrons heavier are left out.", "These are the figures of the magnetic order that is given, and can change much with that order.", "The remaining notes are on the crystal's structure and ground state.", "r²SCAN puts the magnetic metals Cr, Fe and Co too low in energy beside many of their compounds, so one that has been made can seem unstable, most of all where that element is among its competing phases.", "r²SCAN can give a metal moments that are too large, or that the real one lacks, and can choose the wrong order."], "values": {"plasma_frequency_eV": 3.42, "rms_fermi_velocity_1e5_m_per_s": 4.37, "resistivity_times_mean_free_path_1e-16_ohm_m2": 22.7, "lowest_plasma_frequency_eV": 3.07, "highest_plasma_frequency_eV": 3.64, "resistivity_times_mean_free_path_along_best_axis_1e-16_ohm_m2": 20.1, "resistivity_times_mean_free_path_along_worst_axis_1e-16_ohm_m2": 28.2, "spin_polarisation_of_current_percent": 89}, "structure": {"cell": {"a": 9.758, "b": 7.954, "c": 7.541, "beta": 109.75}, "sites": [["Co", "4e", 0.25, 0.25, 0], ["Co", "4g", 0, 0.2375, 0], ["Co", "4i", 0.0868, 0, 0.7983], ["Co", "4i", 0.3743, 0, 0.486], ["Co", "8j", 0.2187, 0.2598, 0.3259], ["Ga", "4i", 0.1312, 0, 0.4954], ["Ga", "4i", 0.1658, 0, 0.1448], ["Ga", "4i", 0.3578, 0, 0.8913], ["Ga", "8j", 0.0417, 0.3004, 0.7051]], "relaxed_in": "r²SCAN", "starting_structure": "a guess, made by putting other elements into another crystal's structure, and relaxing or resizing it with learned potentials"}, "ground_state": {"method": "r²SCAN", "program": "dft", "energy_above_hull_meV_per_atom": 47, "magnetic_order": "ferromagnetic"}, "notes_on_the_results": {"notes": ["The plasma frequency is 3.64 eV at 2° from [101], 3.51 at 17° from [10−1] and 3.07 along b, with a root mean square of 3.42.", "The resistivity times λ is 20.1 × 10⁻¹⁶ Ω m² at 10° from [101], 21.3 at 5° from [10−1] and 28.2 along b, with a harmonic mean of 22.7.", "The mean plasma frequency is 3.32 eV for the majority spin and 0.82 eV for the minority spin, which add in squares. In these sums the two spins have 0.14 and 0.15 states per eV and atom, with root-mean-square velocities of 6.04 and 1.47 × 10⁵ m/s. With one relaxation time, the current's spin polarisation is 89%, in favour of the majority spin."]}, "run_times": {"this_property": ["r²SCAN single point with band energies, 34 runs (22 atoms, 384 k-points, spin-polarised): from 92 s (bands at 86 k-points) to 3.0 min (bands at 272 k-points) on 16 vCPUs (AMD EPYC), summing to 82 min.", "BoltzTraP2, band interpolation and Boltzmann transport, 4 runs (22 atoms, 21 bands): from 11 s (218 irreducible k-points) to 27 s (1,628 irreducible k-points) on 4 vCPUs (AMD EPYC), summing to 65 s.", "BoltzTraP2, band interpolation and Boltzmann transport (22 atoms, 21 bands, 4,667 irreducible k-points): 85 s on 32 vCPUs (AMD EPYC).", "Together these used 23 vCPU-hours."]}}